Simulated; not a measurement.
{"formula": "Y2ScIn3Se6", "space_group": "C2/m", "property": "effective masses", "method": {"name": "r²SCAN+rVV10 without spin–orbit coupling or phonons, as the bare bands' conductivity masses, averaged over each edge's carriers at 300 K", "program": "The DFT code and BoltzTraP2 26.3.1", "known_error": "In our tests against HSE06 with spin–orbit coupling, r²SCAN's mean masses were 8% off for the electrons of 12 semiconductors and 13% off for the holes of nine, which were mostly too light."}, "notes": ["A carrier's mass is the harmonic mean over directions.", "The distance to the next band is the least at one k-point, among the states within 0.1 eV of the edge.", "Coordinates of k are in the reciprocal axes of the conventional cell."], "caution": "Some of these results are doubtful; see the notes after them.", "structure": {"cell": {"a": 7, "b": 12.108, "c": 7.991, "beta": 106.92}, "sites": [["Y", "4g", 0, 0.3336, 0], ["Sc", "2a", 0, 0, 0], ["In", "2d", 0, 0.5, 0.5], ["In", "4h", 0, 0.1699, 0.5], ["Se", "4i", 0.251, 0, 0.7898], ["Se", "8j", 0.2286, 0.1601, 0.2053]], "relaxed_in": "r²SCAN+rVV10", "starting_structure": "a calculated one from the Alexandria database"}, "values": {"electron_mass_mₑ": 0.94, "electron_masses_by_direction_mₑ": {"along a": 0.58, "along b": 0.73, "normal to the ab plane": 11}, "electron_density_of_states_mass_mₑ": 3.4, "effective_density_of_conduction_states_at_300_K_per_cm3": 1.6e+20, "conduction_bottom_at": "zone-boundary point k = (0, 1, 0.5)", "distance_to_the_next_conduction_band_eV": 0.03, "hole_mass_mₑ": 0.23, "hole_masses_by_direction_mₑ": {"normal to the ab plane": 0.13, "along a": 0.38, "along b": 0.39}, "hole_density_of_states_mass_mₑ": 0.26, "effective_density_of_valence_states_at_300_K_per_cm3": 3.3e+18, "valence_top_at": "zone-boundary point k = (0, 0, 0.5)", "distance_to_the_next_valence_band_eV": 1.56}, "ground_state": {"method": "r²SCAN+rVV10", "program": "dft", "energy_above_hull_meV_per_atom": 39, "magnetic_order": "none"}, "notes_on_the_results": {"notes": ["HSE06 puts the conduction bottom at zone-boundary point k = (0, 1, 0), so the electrons' masses may differ from these.", "The remaining notes are on the crystal's structure and ground state.", "At its size, the gap in r²SCAN+rVV10 is typically 20 to 40% too narrow, by our tests, and can be under half the real one."]}, "run_times": {"this_property": ["r²SCAN+rVV10 single point with band energies, 6 runs (12 atoms, 84 k-points): from 14 s (bands at 113 k-points) to 40 s (bands at 320 k-points) on 16 vCPUs (AMD EPYC), summing to 2.7 min.", "BoltzTraP2, band interpolation and Boltzmann transport (12 atoms, 6 bands, 664 irreducible k-points): 32 s on 4 vCPUs (AMD EPYC).", "Together these used 45 vCPU-minutes."]}}